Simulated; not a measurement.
{"formula": "MoO3", "space_group": "Pna2_1", "property": "shifts of the vibrations at Γ with pressure", "method": {"name": "harmonic modes at Γ, from force constants by perturbation theory in r²SCAN, in cells with 2% less and more volume, with the shape and atoms relaxed", "program": "The DFT code, with our own scripts for the modes and their slopes", "known_error": "In our tests on 14 insulators without moments, half of 62 measured slopes, all under 10 cm⁻¹ per GPa, were met within 0.4, and nine in ten within 1.1."}, "notes": ["A Grüneisen parameter is −d ln ν/d ln V, and a slope is that times the frequency over the bulk modulus, both at zero pressure and 0 K.", "In our tests, two codes' Grüneisen parameters differed by up to 0.15 for lines above 170 cm⁻¹, and mostly by up to 0.4 for those from 90 to 150, and none under 90 was compared. For a line near 90 cm⁻¹ that pressure softens fast, they were −5.9 and −4.4.", "Polar modes are taken at their transverse frequencies.", "The remaining notes are on the crystal's structure and ground state.", "The gap in r²SCAN is typically 20 to 30% too narrow, by our tests."], "values": {"highest_mode_slope_cm-1_per_GPa": -1.6, "highest_mode_gruneisen_parameter": -0.04, "least_gruneisen_parameter_of_modes_from_50_cm-1": null, "modes": [{"frequency_cm-1": 59, "symmetry": "A1", "allowed_in": "Raman and infrared", "gruneisen_parameter": null, "slope_cm-1_per_GPa": null, "kinetic_energy_and_motion": "O 88%"}, {"frequency_cm-1": 70, "symmetry": "A2", "allowed_in": "Raman", "gruneisen_parameter": 1.5, "slope_cm-1_per_GPa": 3.8, "kinetic_energy_and_motion": "Mo 66%, O 34%"}, {"frequency_cm-1": 77, "symmetry": "B1", "allowed_in": "Raman and infrared", "gruneisen_parameter": null, "slope_cm-1_per_GPa": null, "kinetic_energy_and_motion": "O 93%"}, {"frequency_cm-1": 90, "symmetry": "A2", "allowed_in": "Raman", "gruneisen_parameter": 2.5, "slope_cm-1_per_GPa": 8.3, "kinetic_energy_and_motion": "O 63%, Mo 37%"}, {"frequency_cm-1": 105, "symmetry": "A2", "allowed_in": "Raman", "gruneisen_parameter": 0.1, "slope_cm-1_per_GPa": 0.4, "kinetic_energy_and_motion": "Mo 61%, O 39%"}, {"frequency_cm-1": 130, "symmetry": "A1", "allowed_in": "Raman and infrared", "gruneisen_parameter": 0.1, "slope_cm-1_per_GPa": 0.5, "kinetic_energy_and_motion": "Mo 63%, O 37%"}, {"frequency_cm-1": 141, "symmetry": "A1", "allowed_in": "Raman and infrared", "gruneisen_parameter": null, "slope_cm-1_per_GPa": null, "kinetic_energy_and_motion": "O 66%, Mo 34%"}, {"frequency_cm-1": 178, "symmetry": "A1", "allowed_in": "Raman and infrared", "gruneisen_parameter": 3.63, "slope_cm-1_per_GPa": 24.0, "kinetic_energy_and_motion": "O 81%, Mo 19%"}, {"frequency_cm-1": 180, "symmetry": "B1", "allowed_in": "Raman and infrared", "gruneisen_parameter": null, "slope_cm-1_per_GPa": null, "kinetic_energy_and_motion": "Mo 65%, O 35%"}, {"frequency_cm-1": 205, "symmetry": "B2", "allowed_in": "Raman and infrared", "gruneisen_parameter": null, "slope_cm-1_per_GPa": null, "kinetic_energy_and_motion": "O 51%, Mo 49%"}, {"frequency_cm-1": 217, "symmetry": "A1", "allowed_in": "Raman and infrared", "gruneisen_parameter": 1.19, "slope_cm-1_per_GPa": 9.7, "kinetic_energy_and_motion": "Mo 53%, O 47%"}, {"frequency_cm-1": 234, "symmetry": "B2", "allowed_in": "Raman and infrared", "gruneisen_parameter": 0.99, "slope_cm-1_per_GPa": 8.7, "kinetic_energy_and_motion": "O 74%, Mo 26%"}, {"frequency_cm-1": 246, "symmetry": "B1", "allowed_in": "Raman and infrared", "gruneisen_parameter": -0.26, "slope_cm-1_per_GPa": -2.4, "kinetic_energy_and_motion": "O 62%, Mo 38%"}, {"frequency_cm-1": 265, "symmetry": "A2", "allowed_in": "Raman", "gruneisen_parameter": null, "slope_cm-1_per_GPa": null, "kinetic_energy_and_motion": "O 76%, Mo 24%"}, {"frequency_cm-1": 268, "symmetry": "B1", "allowed_in": "Raman and infrared", "gruneisen_parameter": 0.18, "slope_cm-1_per_GPa": 1.8, "kinetic_energy_and_motion": "O 96%"}, {"frequency_cm-1": 274, "symmetry": "A2", "allowed_in": "Raman", "gruneisen_parameter": -0.05, "slope_cm-1_per_GPa": -0.6, "kinetic_energy_and_motion": "O 81%, Mo 19%"}, {"frequency_cm-1": 279, "symmetry": "B2", "allowed_in": "Raman and infrared", "gruneisen_parameter": 0.17, "slope_cm-1_per_GPa": 1.8, "kinetic_energy_and_motion": "O 83%, Mo 17%"}, {"frequency_cm-1": 283, "symmetry": "B2", "allowed_in": "Raman and infrared", "gruneisen_parameter": 0.15, "slope_cm-1_per_GPa": 1.6, "kinetic_energy_and_motion": "O 86%"}, {"frequency_cm-1": 298, "symmetry": "A2", "allowed_in": "Raman", "gruneisen_parameter": 0.85, "slope_cm-1_per_GPa": 9.4, "kinetic_energy_and_motion": "O 57%, Mo 43%"}, {"frequency_cm-1": 307, "symmetry": "A1", "allowed_in": "Raman and infrared", "gruneisen_parameter": 0.24, "slope_cm-1_per_GPa": 2.7, "kinetic_energy_and_motion": "O 97%"}, {"frequency_cm-1": 311, "symmetry": "B2", "allowed_in": "Raman and infrared", "gruneisen_parameter": 0.92, "slope_cm-1_per_GPa": 10.6, "kinetic_energy_and_motion": "O 96%"}, {"frequency_cm-1": 319, "symmetry": "B1", "allowed_in": "Raman and infrared", "gruneisen_parameter": 0.3, "slope_cm-1_per_GPa": 3.5, "kinetic_energy_and_motion": "O 100%"}, {"frequency_cm-1": 344, "symmetry": "B1", "allowed_in": "Raman and infrared", "gruneisen_parameter": 0.63, "slope_cm-1_per_GPa": 8.0, "kinetic_energy_and_motion": "O 95%"}, {"frequency_cm-1": 349, "symmetry": "A1", "allowed_in": "Raman and infrared", "gruneisen_parameter": 0.02, "slope_cm-1_per_GPa": 0.3, "kinetic_energy_and_motion": "O 79%, Mo 21%"}, {"frequency_cm-1": 354, "symmetry": "B2", "allowed_in": "Raman and infrared", "gruneisen_parameter": -0.29, "slope_cm-1_per_GPa": -3.8, "kinetic_energy_and_motion": "O 78%, Mo 22%"}, {"frequency_cm-1": 355, "symmetry": "B1", "allowed_in": "Raman and infrared", "gruneisen_parameter": 0.0, "slope_cm-1_per_GPa": 0.0, "kinetic_energy_and_motion": "O 79%, Mo 21%"}, {"frequency_cm-1": 359, "symmetry": "A2", "allowed_in": "Raman", "gruneisen_parameter": 1.09, "slope_cm-1_per_GPa": 14.6, "kinetic_energy_and_motion": "O 82%, Mo 18%"}, {"frequency_cm-1": 398, "symmetry": "B2", "allowed_in": "Raman and infrared", "gruneisen_parameter": -0.03, "slope_cm-1_per_GPa": -0.5, "kinetic_energy_and_motion": "O 92%"}, {"frequency_cm-1": 409, "symmetry": "A2", "allowed_in": "Raman", "gruneisen_parameter": null, "slope_cm-1_per_GPa": null, "kinetic_energy_and_motion": "O 90%"}, {"frequency_cm-1": 418, "symmetry": "A2", "allowed_in": "Raman", "gruneisen_parameter": 0.24, "slope_cm-1_per_GPa": 3.7, "kinetic_energy_and_motion": "O 98%"}, {"frequency_cm-1": 424, "symmetry": "A1", "allowed_in": "Raman and infrared", "gruneisen_parameter": 0.19, "slope_cm-1_per_GPa": 2.9, "kinetic_energy_and_motion": "O 100%"}, {"frequency_cm-1": 447, "symmetry": "B2", "allowed_in": "Raman and infrared", "gruneisen_parameter": 0.4, "slope_cm-1_per_GPa": 6.7, "kinetic_energy_and_motion": "Mo 63%, O 37%"}, {"frequency_cm-1": 491, "symmetry": "B1", "allowed_in": "Raman and infrared", "gruneisen_parameter": 0.19, "slope_cm-1_per_GPa": 3.5, "kinetic_energy_and_motion": "Mo 65%, O 35%"}, {"frequency_cm-1": 499, "symmetry": "A2", "allowed_in": "Raman", "gruneisen_parameter": 0.79, "slope_cm-1_per_GPa": 14.7, "kinetic_energy_and_motion": "O 99%; stretches Mo–O"}, {"frequency_cm-1": 544, "symmetry": "A1", "allowed_in": "Raman and infrared", "gruneisen_parameter": 0.36, "slope_cm-1_per_GPa": 7.2, "kinetic_energy_and_motion": "O 100%; stretches Mo–O"}, {"frequency_cm-1": 757, "symmetry": "B2", "allowed_in": "Raman and infrared", "gruneisen_parameter": 0.04, "slope_cm-1_per_GPa": 1.2, "kinetic_energy_and_motion": "O 85%, Mo 15%; stretches Mo–O"}, {"frequency_cm-1": 769, "symmetry": "A2", "allowed_in": "Raman", "gruneisen_parameter": -0.1, "slope_cm-1_per_GPa": -2.8, "kinetic_energy_and_motion": "O 88%; stretches Mo–O"}, {"frequency_cm-1": 770, "symmetry": "B2", "allowed_in": "Raman and infrared", "gruneisen_parameter": -0.14, "slope_cm-1_per_GPa": -4.1, "kinetic_energy_and_motion": "O 88%; stretches Mo–O"}, {"frequency_cm-1": 840, "symmetry": "B1", "allowed_in": "Raman and infrared", "gruneisen_parameter": -0.2, "slope_cm-1_per_GPa": -6.4, "kinetic_energy_and_motion": "O 91%; stretches Mo–O"}, {"frequency_cm-1": 859, "symmetry": "A1", "allowed_in": "Raman and infrared", "gruneisen_parameter": -0.23, "slope_cm-1_per_GPa": -7.4, "kinetic_energy_and_motion": "O 91%; stretches Mo–O"}, {"frequency_cm-1": 904, "symmetry": "A1", "allowed_in": "Raman and infrared", "gruneisen_parameter": -0.11, "slope_cm-1_per_GPa": -3.8, "kinetic_energy_and_motion": "O 81%, Mo 19%; stretches Mo–O"}, {"frequency_cm-1": 912, "symmetry": "B1", "allowed_in": "Raman and infrared", "gruneisen_parameter": -0.12, "slope_cm-1_per_GPa": -4.2, "kinetic_energy_and_motion": "O 80%, Mo 20%; stretches Mo–O"}, {"frequency_cm-1": 940, "symmetry": "B1", "allowed_in": "Raman and infrared", "gruneisen_parameter": -0.05, "slope_cm-1_per_GPa": -1.9, "kinetic_energy_and_motion": "O 100%; stretches Mo–O"}, {"frequency_cm-1": 1015, "symmetry": "A2", "allowed_in": "Raman", "gruneisen_parameter": -0.03, "slope_cm-1_per_GPa": -1.3, "kinetic_energy_and_motion": "O 93%; stretches Mo–O"}, {"frequency_cm-1": 1029, "symmetry": "B2", "allowed_in": "Raman and infrared", "gruneisen_parameter": -0.04, "slope_cm-1_per_GPa": -1.6, "kinetic_energy_and_motion": "O 97%; stretches Mo–O"}], "bulk_modulus_GPa": 27, "percent_change_of_axes_for_1_percent_of_volume": {"a": 0.35, "b": 0.53, "c": 0.12}}, "structure": {"cell": {"a": 5.587, "b": 5.423, "c": 7.163}, "sites": [["Mo", "4a", 0.0834, 0.006, 0], ["O", "4a", 0.0083, 0.9309, 0.2479], ["O", "4a", 0.1987, 0.2867, 0.4594], ["O", "4a", 0.2488, 0.271, 0.0362]], "relaxed_in": "r²SCAN", "starting_structure": "a calculated one from the Materials Project"}, "ground_state": {"method": "r²SCAN", "program": "dft", "energy_above_hull_meV_per_atom": 0, "magnetic_order": "none"}, "notes_on_the_results": {"notes": ["The lines at 59, 77, 141, 180, 205, 265 and 409 cm⁻¹ move too unevenly on the two sides to have a single slope. Squeezing and stretching give Grüneisen parameters of 22.77 and 7.27 at 59 cm⁻¹; 18.57 and 7.68 at 77 cm⁻¹; 2.28 and 0.49 at 141 cm⁻¹; 0.66 and −0.53 at 180 cm⁻¹; −0.09 and −1.39 at 205 cm⁻¹; −0.32 and −1.07 at 265 cm⁻¹; 0.03 and −0.38 at 409 cm⁻¹. Any other figure for such a line is the mean of the two sides', and counts as no value.", "A separate calculation of its harmonic spectrum, by frozen waves, found no imaginary mode at its own wavevectors.", "The remaining notes are on the crystal's structure and ground state.", "The crystal's relaxation began in space group Pc with 16 atoms in the primitive cell, and ended within 0.03 Å of the higher symmetry of space group Pna2_1."]}, "run_times": {"this_property": ["r²SCAN relaxation in a fixed cell, 8 runs (16 atoms, 200 k-points): from 8 s (1 step) to 32 s (5 steps) on 16 vCPUs (AMD EPYC), summing to 3.3 min.", "r²SCAN DFPT Γ-point phonons with their ground state, 3 runs (16 atoms, 72 k-points): 27 to 56 s each on 16 vCPUs, summing to 2.2 min.", "Together these used 88 vCPU-minutes."]}}